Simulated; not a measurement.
{"formula": "Be2PN3", "space_group": "Cmc2_1", "property": "Bader charges", "method": {"name": "r²SCAN, with Bader's analysis of the density", "program": "our DFT code", "known_error": "In our tests on over 100 crystals, our DFT code's and VASP's mean charges of an element differed by 0.01 e in the median, and by about 0.3 e at most, in perchlorates, where our DFT code's match a calculation with all the electrons."}, "notes": ["Sites are numbered by element in the order of the structure's list, and are given only where an element's atoms differ by 0.05 e or more.", "A Bader charge is not an oxidation state: in a salt it's usually smaller, and in an alloy it also counts how the atoms share the space.", "Our own script averages the atoms' charges, and gives any maximum of the density on a bond between two like atoms of a non-metal or metalloid to those atoms.", "The remaining notes are on the crystal's structure and ground state.", "The gap in r²SCAN is typically 20 to 30% too narrow, by our tests."], "structure": {"cell": {"a": 8.428, "b": 4.873, "c": 4.564}, "sites": [["Be", "8b", 0.1714, 0.1613, 0], ["P", "4a", 0, 0.3236, 0.484], ["N", "4a", 0, 0.3509, 0.8554], ["N", "8b", 0.16, 0.1733, 0.3794]], "relaxed_in": "r²SCAN", "starting_structure": "a calculated one, made by putting other elements into a structure from the Materials Project or the Crystallography Open Database and relaxing it with the learned potential PET-OMat"}, "values": {"mean_charges_e": {"Be": 1.73, "P": 3.58, "N": -2.34}, "charges_of_unlike_sites_e": {"N1": -2.29, "N2": -2.37}, "mean_basin_volumes_Å3": {"Be": 1.5, "P": 3.3, "N": 13.5}}, "ground_state": {"method": "r²SCAN", "program": "our DFT code", "energy_above_hull_meV_per_atom": 0, "magnetic_order": "none"}, "run_times": {"this_property": ["Our DFT code, r²SCAN single point with Bader charges (12 atoms, 448 k-points): 18 s on 4 vCPUs (AMD EPYC)."]}}